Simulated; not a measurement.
{"formula": "Ba2Ca2Au3", "space_group": "C2/m", "property": "Mössbauer parameters", "of": {"nucleus": "197Au"}, "method": {"name": "r²SCAN", "program": "dft", "known_error": "Those of linear gold(I) were 11 to 38% too small, and those of square-planar gold(III) up to 1.9 mm/s off, most of all where the measured one is near zero."}, "notes": ["Spin–orbit coupling is left out, which can move the gradients at and beside Au. In our tests it moved some heavy elements' by next to nothing, and Bi's in Bi₂Se₃ by over half.", "The line was fitted to shifts from −1.47 to +2.45 mm/s, so one outside that range may be further off."], "caution": "Some of these results are doubtful; see the notes after them.", "values": {"sites": {"Au1": {"isomer_shift_mm_per_s": null, "quadrupole_splitting_mm_per_s": 1.16, "Vzz_1e21_V_per_m2": 10.9, "asymmetry": 0.1, "Vzz_axis": "along b"}, "Au2": {"isomer_shift_mm_per_s": null, "quadrupole_splitting_mm_per_s": 0.21, "Vzz_1e21_V_per_m2": 1.84, "asymmetry": 0.75, "Vzz_axis": "at 53° to its shortest bond (to Ca)"}, "Au3": {"isomer_shift_mm_per_s": null, "quadrupole_splitting_mm_per_s": -1.26, "Vzz_1e21_V_per_m2": -11.7, "asymmetry": 0.23, "Vzz_axis": "towards a neighbouring Au"}}}, "structure": {"cell": {"a": 17.655, "b": 4.722, "c": 14.101, "beta": 126.3}, "sites": [["Ba", "4i", 0.1143, 0, 0.4683], ["Ba", "4i", 0.2275, 0, 0.8229], ["Ca", "4i", 0.0859, 0, 0.1553], ["Ca", "4i", 0.4415, 0, 0.1723], ["Au", "4i", 0.1307, 0, 0.9807], ["Au", "4i", 0.3491, 0, 0.6865], ["Au", "4i", 0.4315, 0, 0.3769]], "relaxed_in": "r²SCAN", "starting_structure": "a calculated one from the Alexandria database"}, "ground_state": {"method": "r²SCAN", "program": "dft", "energy_above_hull_meV_per_atom": 79, "magnetic_order": "none"}, "notes_on_the_results": {"notes": ["The parameters are for atoms at rest. Velocities are for the γ ray of 77.3 keV. The splitting has the sign of eQVzz, for the ground level's tabulated quadrupole moment Q of +547 mb (Stone, IAEA, INDC(NDS)-0833, 2021). A site's number counts its element's sites in the structure's order.", "At Au1 the isomer shift comes out as +7.99 mm/s.", "At Au2 the isomer shift comes out as +7.98 mm/s.", "At Au2, a coarser mesh of k-points changes the quadrupole splitting by 0.02 mm/s.", "At Au3 the isomer shift comes out as +7.08 mm/s.", "By Löwdin's projections in the DFT code, Au1's d orbitals hold 9.69 electrons, and dxy + dx²−y² − (dxz + dyz)/2 − dz² is 0.00, with z along the axis of Vzz; Au2's d orbitals hold 9.72 electrons, and dxy + dx²−y² − (dxz + dyz)/2 − dz² is 0.00, with z along the axis of Vzz; Au3's d orbitals hold 9.74 electrons, and dxy + dx²−y² − (dxz + dyz)/2 − dz² is +0.01, with z along the axis of Vzz. These counts move charge from anions to cations, so they compare only between sites with like neighbours, and to about 0.03 electron. A positive imbalance makes Vzz more positive, but uneven p orbitals, which aren't counted, often outweigh it.", "The isomer shift is against a source in Pt, from the density at the nucleus by a straight line that is fitted to the measured shifts of 12 sites. It misses those by nearly a fifth of their range, so the shift isn't given as a value."]}, "run_times": {"this_property": ["r²SCAN single point with electric field gradients (14 atoms, 450 k-points): 1.9 min on 16 vCPUs (Intel Xeon).", "r²SCAN single point with electric field gradients on a coarser k-mesh as a check (14 atoms, 225 k-points): 47 s on 4 vCPUs (Intel Xeon).", "r²SCAN single point (14 atoms, 225 k-points): 42 s on 16 vCPUs (Intel Xeon).", "Together these used 45 vCPU-minutes."]}}